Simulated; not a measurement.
{"formula": "LaScRh2Ga2", "space_group": "P-3m1", "property": "surface energy and work function", "of": {"face": "(1 0 -1 0)", "termination": "half a plane of LaSc, with RhGa at 1.26 Å beneath it as cut"}, "method": {"name": "r²SCAN on a slab", "program": "dft", "known_error": "In our r²SCAN tests, work functions were 0.2 eV too low on average and up to 0.7 (37 faces of 16 crystals), and five elements' mean surface energies within 21% of measurement; compounds' are untested."}, "notes": ["The surface stress is rough: in our test on one face of a metal, it went from 0.8 to 1.9 N/m with the mesh and the thickness.", "The cut leaves half of one plane on each side, and a face that ends in a whole plane can have very different values.", "The cut breaks 9.6 La–Ga (3.23 Å), 9.6 La–Rh (3.60 Å), 9.6 Sc–Ga (2.96 Å), 9.6 Sc–Rh (2.71 Å), 6.4 La–Sc (3.59 Å) and 6.4 Rh–Ga (2.58 Å) bonds per nm², for the two new faces together.", "The slab is bare and stoichiometric. A learned potential (PET-OMat) chose its cut and starting positions, from which r²SCAN relaxed it. A reconstruction may have been missed, and no other thickness was tried."], "values": {"surface_energy_J_per_m2": 1.65, "work_function_eV": 2.28, "tensile_surface_stress_averaged_over_directions_N_per_m": 1.2, "outer_atoms_move_out_from_slab_middle_A": {"Sc": -0.22, "La": -0.46}}, "structure": {"cell": {"a": 4.358, "c": 7.19}, "sites": [["La", "1a", 0, 0, 0], ["Sc", "1b", 0, 0, 0.5], ["Rh", "2d", "1/3", "2/3", 0.3588], ["Ga", "2d", "1/3", "2/3", 0.718]], "relaxed_in": "r²SCAN", "starting_structure": "a calculated one from the Alexandria database", "slab": {"atoms": 48, "thickness_A": 15.1, "surface_cell": {"a": 7.19, "b": 8.72, "gamma": 90.0}}}, "ground_state": {"method": "r²SCAN", "program": "dft", "energy_above_hull_meV_per_atom": 33, "magnetic_order": "none"}, "notes_on_the_results": {"notes": ["Another cut of this face gives 1.6 J/m², as the mean of its two sides."]}, "run_times": {"this_property": ["The learned potential PET-OMat, first guess at the structure, which DFT may not use (6 atoms): 7 s on 4 vCPUs (AMD EPYC).", "The learned potential PET-OMat, screening and relaxations of candidate slabs, 3 runs (at most 112 atoms): from 31 s (1 face) to 3.2 min (13 faces) on 16 vCPUs (AMD EPYC), summing to 4.2 min.", "r²SCAN relaxation in a fixed cell, 6 runs (cell with vacuum): from 11 s (12 atoms, 81 k-points, 5 steps) to 1.8 min (24 atoms, 54 k-points, 5 steps) on 16 vCPUs, summing to 5.8 min.", "r²SCAN single point, 8 runs: from 20 s (12 atoms, 1,040 k-points) to 1.9 min (48 atoms, 56 k-points, cell with vacuum) on 16 vCPUs, summing to 8.1 min.", "r²SCAN single point, 4 runs: from 17 s (6 atoms, 1,690 k-points) to 72 s (6 atoms, 1,950 k-points) on 4 vCPUs (AMD EPYC), summing to 2.7 min.", "Together these used 5.0 vCPU-hours.", "These runs were for 6 cuts of its faces together."]}}